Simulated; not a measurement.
{"formula": "CsTi3Bi5", "space_group": "P6/mmm", "property": "the elastic constants, and the bulk, shear and Young's moduli", "method": {"name": "small strains, starting from the crystal as relaxed in PBE+D3", "program": "our DFT code", "run_in": "PBE+D3", "as_run": ["Our DFT code strained the relaxed crystal, in PBE+D3."], "by_quantity": ["bulk modulus: PBE+D3, Hill's mean"], "in_general": "The cell is strained slightly along each independent direction, its atoms are relaxed, and the elastic constants are read from the stresses, in the ground state's own method and magnetic order. The moduli are Hill's means for a dense polycrystal at 0 K. They say how a perfect crystal gives at first, and nothing of when it yields or breaks. Our DFT code, VASP or ABINIT gives the forces and stresses, and our own scripts fit the constants to them. Outside our DFT code they also relax the atoms, and they correct VASP's stress for its cutoff."}, "notes": ["Our DFT code strained the relaxed crystal, in PBE+D3."], "caution": "Some of these results are doubtful; see the notes after them.", "structure": {"cell": {"a": 5.755, "c": 9.195}, "sites": [["Cs", "1a", 0, 0, 0], ["Ti", "3g", 0.5, 0, 0.5], ["Bi", "1b", 0, 0, 0.5], ["Bi", "4h", "1/3", "2/3", 0.235]], "relaxed_in": "PBE+D3", "starting_structure": "a calculated one from the Open Quantum Materials Database"}, "values": {"bulk_modulus_in_GPa": 33, "shear_modulus_in_GPa": 19, "Young's_modulus_in_GPa": 47}, "notes_on_the_results": {"notes": ["Elastic constants in GPa (atoms relaxed under strains of about 2%, x along a and y in the plane of a and b): C₁₁ = 92.2, C₁₂ = 39.9, C₁₃ = 15.6, C₃₃ = 28.2, C₄₄ = 13.9.", "A polycrystal, by Hill's mean: bulk modulus 32.6 GPa, shear modulus 18.6 GPa, Young's modulus 46.9 GPa, Poisson's ratio 0.26. The crystal is so anisotropic that the mean is only a rough guide, since Reuss's and Voigt's bounds put the bulk modulus between 25.7 and 39.4 GPa."]}, "run_times": {"this_calculation": ["Our DFT code, PBE+D3 relaxation in a fixed cell for the elastic constants, 4 runs (9 atoms, 1,152 k-points): from 28 s (3 steps) to 2.1 min (4 steps) on 16 vCPUs (Intel Xeon), summing to 5.2 min."]}}